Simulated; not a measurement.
{"fragment": "MeCp", "formula": "C6H7", "abbreviations": {"MeCp": "methylcyclopentadienyl, C6H7"}, "face": "ScSi(010)", "about": "Part of a network of reactions for the thermal atomic layer deposition of ScSi on itself. The slab was cut from the crystal at rev-vdW-DF2's lattice (a = 3.975, b = 9.870, c = 3.658 Å), and is 7.6 Å thick, with its lowest 50% of atoms held and Sc and Si outermost. In rev-vdW-DF2 it had the lowest surface energy of 26 endings of 9 low-index faces that aren't polar, each in its smallest cell, at chemical potentials midway between those of the film's equilibria with its two neighbouring solids. In rev-vdW-DF2's tests of this slab with Cl, CO and an adatom, a finer k-mesh than the energies' moved an energy of adsorption by up to 0.01 eV (0.6%), a wider cell (where the site was the same) by 0.007 eV (0.3%), and more held layers by 0.02 eV (1.1%), where the percentages are of those energies' mean size. Its low work function can bring the program's warning of density in the vacuum, but 7.5 Å more vacuum moved the energies of HN(CH₃)₂, CH₃ and Br by at most 0.001 eV (0.1% of their binding).", "method": "Plane-wave PAW DFT. rev-vdW-DF2 made the structures and vibrations, from starts that learned potentials proposed, and r²SCAN+rVV10, optB88-vdW and RPBE are single points on those structures. optB88-vdW is close kin to rev-vdW-DF2, so their agreement shows little, and RPBE has no dispersion, so it binds large fragments too weakly. A star marks what is adsorbed. Each fragment is alone in its cell on a clean face, where a film that grows is crowded and rough. Energies are electronic, with no zero-point energy unless they say so. The slab is Sc32Si32, with its lowest 32 atoms held, in a cell of 1.16 nm² by 25 Å, with a dipole correction. Its k-mesh is 2×2 shifted for structures and 3×3 for energies, which are extrapolated from a Gaussian smearing of 0.2 eV. Each energy had a search for lower electronic states. rev-vdW-DF2's also tested for a magnet, and the other methods have spin only where it found one. Free molecules and solids were relaxed in rev-vdW-DF2 too, in cells and meshes of their own, and each method has one cutoff for them and the slab. Atoms count as bonded within 1.22 times the sum of their covalent radii plus 0.1 Å, and hollows of different stacking aren't told apart. Wavenumbers are with the slab held still, so by the reduced mass the stretch of a bond to one of its atoms is too low, by up to about half where that atom is much the lighter.", "search": "The learned potential PET-MAD relaxed 112 starts, which were made by docking it at random sites. It then tried 96 changes to the lowest. Another learned potential relaxed 144 more starts. DFT relaxed 4 of the proposed structures.", "known_errors": ["Against 9 binding energies of H, O and small molecules on Ru, Rh and Ir, derived from measurements, the mean absolute error was 0.33 eV (29% of the mean size) in rev-vdW-DF2, 0.49 (43%) in r²SCAN+rVV10, 0.33 (29%) in optB88-vdW and 0.29 (25%) in RPBE. In rev-vdW-DF2, all of them were too strong. RPBE's error is mostly that of NH₃ and two alkanes, which it binds too weakly or not at all. In rev-vdW-DF2, 7 differences between them of over 0.2 eV (0.61 on average) were 25% off, and 100% had the right sign. So rev-vdW-DF2 missed our pass mark (0.2 eV and 25%, with differences under 50% off and 85% right in sign). Trends between faces are barely tested. No measured case had a halogen, a precursor or a large ligand, or was on Mo or a compound.", "A random 75 early fragments were searched again, about three times as hard and from another seed. In rev-vdW-DF2 that found a state over 0.1 eV lower (3% of a mean formation energy) in 6 of them, by at most 0.8 eV. The larger ones among them had had about 50 to 65 starts on PET-MAD, where later ones have 112."], "formation_energy_eV": {"reaction": "6 CH4(g) → (MeCp)* + 8.5 H2(g)", "rev-vdW-DF2": 4.27, "r²SCAN+rVV10": 5.01, "optB88-vdW": 4.16, "RPBE": 6.03, "range": "1.87 eV, 38% of their mean size (0.85 eV without RPBE)", "signs": "agree"}, "in_rev-vdW-DF2": {"bonded": "C to 1 Sc (×6)", "bonds_to_the_slab_Å": {"C1–Sc(s)": [2.74], "C5–Sc(s)": [2.53], "C6–Sc(s)": [2.53], "C8–Sc(s)": [2.56], "C10–Sc(s)": [2.56], "C12–Sc(s)": [2.54]}, "own_bonds_Å": {"C1–C5": 1.5, "C5–C6": 1.42, "C6–C8": 1.42, "C8–C10": 1.42, "C5–C12": 1.42, "C10–C12": 1.42}, "bader_charge_e": -0.76, "bader_charges_e": {"C1": -0.03, "C5": -0.13, "C6": -0.15, "C8": -0.15, "C10": -0.15, "C12": -0.15}, "work_function_eV": {"clean": 2.93, "with_it": 3.07}, "d_band_centre_of_the_bonded_atoms_when_clean_eV": 1.38, "largest_move_of_a_slab_atom_Å": 0.39, "wavenumbers_cm-1": "65 81 84 188 210 237 297 311 394 595 597 622 720 739 783 831 845 916 959 984 1025 1033 1059 1224 1231 1318 1344 1379 1407 1454 1467 1479 2775 2841 2949 3105 3107 3127 3141", "poses_and_their_eV_above_it_on_the_structures_mesh": [["C to 1 Sc (×6)", 0.0], ["C to 1 Sc (×5)", 0.04], ["C to 1 Sc (×3)", 0.31]], "structure_Å": "C1 0.00 0.00 2.65; H2 0.25 0.27 3.69; H3 0.97 -0.31 2.20; H4 -0.39 0.94 2.19; C5 -1.01 -1.10 2.56; C6 -2.43 -0.95 2.60; H7 -2.95 0.00 2.63; C8 -3.01 -2.24 2.67; H9 -4.08 -2.45 2.73; C10 -1.97 -3.20 2.67; H11 -2.08 -4.28 2.73; C12 -0.73 -2.50 2.60; H13 0.26 -2.94 2.63; Sc(s) 0.59 0.63 0.04; Sc(s) -1.88 -2.05 0.39"}, "run_times": ["a search for a fragment's poses with the learned potential PET-MAD (77 atoms): 907 s on 16 vCPUs (Intel Xeon).", "relaxations with a learned potential, and not DFT (77 atoms): 30 s on one shared H100.", "rev-vdW-DF2 relaxation of a slab, 5 runs (64 to 77 atoms): 66 to 265 s each on 16 vCPUs (AMD EPYC, Intel Xeon).", "rev-vdW-DF2 single point on a slab, with a search for lower electronic states, 3 runs (64 to 77 atoms): 26 to 782 s each on 16 vCPUs (AMD EPYC, Intel Xeon).", "r²SCAN+rVV10 single point on a slab, with a search for lower electronic states, 2 runs (64 to 77 atoms): 99 to 158 s each on 16 vCPUs (AMD EPYC).", "optB88-vdW single point on a slab, with a search for lower electronic states, 2 runs (64 to 77 atoms): 34 to 59 s each on 16 vCPUs (AMD EPYC).", "RPBE single point on a slab, with a search for lower electronic states, 2 runs (64 to 77 atoms): 47 to 48 s each on 16 vCPUs (AMD EPYC, Intel Xeon).", "rev-vdW-DF2 force constants of an adsorbate by finite differences in the DFT code, 3 runs (77 atoms): 295 to 861 s each on 16 vCPUs (AMD EPYC, Intel Xeon)."]}